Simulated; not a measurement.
{"formula": "SnSe", "space_group": "Fm-3m", "property": "phonon-limited electrical resistivity", "method": {"name": "An attempt at harmonic phonons and their coupling to the electrons by linear response in r²SCAN, without spin–orbit coupling", "program": "dft", "known_error": "In our tests it gave 0.35 to 1.6 times the measured resistivities of 37 compounds, and typically 0.85 times."}, "notes": ["The run wasn't on the structure given, but on the one to which it relaxes again in r²SCAN without dispersion forces.", "The remaining notes are on the crystal's structure and ground state.", "A real form can lie above another if it is made at high pressure or temperature. DFT can also misrank two forms, as r²SCAN puts rutile above anatase, and hcp Co above bcc.", "The ground state's two gaps alone don't show whether spin–orbit coupling has inverted the bands."], "caution": "Some of these results are doubtful; see the notes after them.", "structure": {"cell": {"a": 5.982}, "sites": [["Sn", "4a", 0, 0, 0], ["Se", "4b", 0.5, 0.5, 0.5]], "relaxed_in": "r²SCAN+rVV10", "starting_structure": "a calculated one from the Materials Project"}, "values": {"resistivity_300K_microohm_cm": null}, "ground_state": {"method": "r²SCAN+rVV10", "program": "dft", "energy_above_hull_meV_per_atom": 40, "magnetic_order": "none"}, "notes_on_the_results": {"notes": ["With spin–orbit coupling the ground state has a gap, so the real crystal may be no metal, though it's calculated as one here.", "No value is given. On its mesh of k-points, and without spin–orbit coupling, r²SCAN gives it a gap of about 0.7 eV, so the linear response wasn't started. The crystal may be a semiconductor, or a semimetal whose small pockets that mesh misses.", "The remaining notes are on the crystal's structure and ground state.", "The crystal lies 40 meV per atom above another structure of this formula, one from the Materials Project in space group Pnma.", "The ground state's bands, in r²SCAN+rVV10, touch or overlap only slightly, and that functional can close a real gap."]}, "run_times": {"this_property": ["r²SCAN single point, 2 runs (2 atoms): 4 s (6×6×6 k-mesh) and 5 s (9×9×9 k-mesh) on 4 vCPUs (AMD EPYC).", "r²SCAN relaxation (2 atoms, 7×7×7 k-mesh, 4 steps): 7 s on 4 vCPUs (AMD EPYC).", "Together these used 64 vCPU-seconds."]}}